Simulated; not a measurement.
{"formula": "BaGaTaO5", "space_group": "C2/c", "property": "Seebeck coefficient against doping and temperature", "of": {"carriers": "holes"}, "method": {"name": "Boltzmann equation at a constant relaxation time, on r²SCAN's bands with spin–orbit coupling", "program": "The DFT code and BoltzTraP2 26.3.1", "known_error": "In our only tests with gaps over 1 eV in r²SCAN, on three oxides and TiCoSb, whose gaps reach 2.2 eV, it fell short of all 14 measured coefficients, typically by a third."}, "notes": ["BoltzTraP2 interpolated the bands from 193 k-points that symmetry leaves distinct, and misses further points near the edges by about 1 meV.", "Each mass is that of one parabolic band with as many holes and the same conductivity or Seebeck coefficient.", "The values without an axis are for grains of all orientations side by side. In so low a symmetry the axes are the conductivity's principal ones, which are found anew at each doping and temperature.", "While one sign of carrier conducts, the coefficient depends on how the relaxation time changes with energy, and not on its length. The second set of values has scattering in proportion to the density of states, which in doped crystals missed measurements by more, nearly always falling short, and sometimes had the wrong sign.", "Doping only moves the Fermi level in the static crystal's bands, which is crude at 10²¹ per cm³. Phonon drag and polarons are left out, and whether the crystal can be so doped or so heated isn't calculated.", "The remaining notes are on the crystal's structure and ground state.", "In a wide-gap oxide of Ti, V, Nb, Ta, Mo or W, the gap in r²SCAN is typically 0 to 15% below the measured edge of absorption, by our tests."], "caution": "Some of these results are doubtful; see the notes after them.", "structure": {"cell": {"a": 7.081, "b": 9.457, "c": 7.555, "beta": 113.88}, "sites": [["Ba", "4e", 0, 0.3316, 0.25], ["Ga", "4e", 0, 0.6895, 0.25], ["Ta", "4a", 0, 0, 0], ["O", "4e", 0, 0.0544, 0.25], ["O", "8f", 0.0888, 0.1967, 0.599], ["O", "8f", 0.2074, 0.4324, 0.9063]], "relaxed_in": "r²SCAN", "starting_structure": "a calculated one from the Alexandria database"}, "values": {"net_doping_per_cm3": [1e+18, 1e+19, 1e+20, 1e+21], "seebeck_coefficient_microvolt_per_K": {"300 K": [708, 510, 313, 125], "600 K": [782, 584, 386, 192], "900 K": [832, 634, 436, 241]}, "seebeck_coefficient_with_scattering_by_density_of_states_microvolt_per_K": {"300 K": [657, 459, 264, 85], "600 K": [736, 537, 339, 146], "900 K": [785, 586, 388, 193]}, "seebeck_coefficient_by_axis_microvolt_per_K": {"best conducting": {"300 K": [708, 510, 313, 128], "600 K": [782, 584, 386, 191], "900 K": [828, 630, 432, 236]}, "second": {"300 K": [703, 505, 307, 119], "600 K": [782, 584, 386, 196], "900 K": [836, 637, 439, 246]}, "third": {"300 K": [720, 522, 324, 130], "600 K": [781, 582, 384, 187], "900 K": [835, 636, 438, 244]}}, "conductivity_over_relaxation_time_1e18_per_ohm_m_s": {"300 K": [0.0077, 0.077, 0.76, 6.7], "600 K": [0.0053, 0.053, 0.52, 4.7], "900 K": [0.0039, 0.039, 0.38, 3.6]}, "conductivity_over_relaxation_time_by_axis_1e18_per_ohm_m_s": {"best conducting": {"300 K": [0.011, 0.11, 1.1, 9.4], "600 K": [0.0074, 0.074, 0.73, 6.6], "900 K": [0.0054, 0.054, 0.53, 4.9]}, "second": {"300 K": [0.0087, 0.087, 0.85, 7.1], "600 K": [0.0058, 0.058, 0.57, 5.1], "900 K": [0.0043, 0.043, 0.42, 4.0]}, "third": {"300 K": [0.0038, 0.038, 0.38, 3.6], "600 K": [0.0027, 0.027, 0.27, 2.4], "900 K": [0.002, 0.02, 0.2, 1.8]}}, "fermi_level_below_the_valence_band_top_eV": {"300 K": [-0.15, -0.09, -0.03, 0.05], "600 K": [-0.37, -0.25, -0.13, 0.0], "900 K": [-0.6, -0.42, -0.25, -0.06]}, "conductivity_mass_in_electron_masses": {"300 K": [3.6, 3.7, 3.7, 4.2], "600 K": [5.3, 5.3, 5.4, 6.0], "900 K": [7.3, 7.3, 7.3, 7.9]}, "seebeck_mass_in_electron_masses": {"300 K": [5.3, 5.3, 5.2, 4.8], "600 K": [4.7, 4.7, 4.7, 4.5], "900 K": [4.6, 4.6, 4.6, 4.5]}, "highest_power_factor_over_relaxation_time_1e10_W_per_m_K2_s": {"300 K": 12, "600 K": 17, "900 K": 21}, "doping_at_that_power_factor_per_cm3": {"300 K": 5e+20, "600 K": 1e+21, "900 K": 1e+21}, "seebeck_coefficient_at_that_power_factor_microvolt_per_K": {"300 K": 173, "600 K": 192, "900 K": 241}, "gap_of_these_bands_eV": 3.92}, "ground_state": {"method": "r²SCAN", "program": "dft", "energy_above_hull_meV_per_atom": 19, "magnetic_order": "none"}, "notes_on_the_results": {"notes": ["The bands have a gap of 3.92 eV, against a gap of 3.96 eV without spin–orbit coupling.", "Within 0.3 eV of their top, the valence bands have maxima at a point near k = (0.36, 0, −0.1) (2 valleys), at a point near k = (0.5, 0, −0.45) (2 valleys, 0.15 eV lower), at Γ (one valley, 0.17 eV lower), at a point near k = (0.25, 0, −0.45) (2 valleys, 0.25 eV lower) and further off at other points. Here k is in the reciprocal axes of the conventional cell. Valleys with a barrier of under 15 meV between them count as one.", "The highest power factor is sought among the dopings of 10¹⁷ to 10²¹ per cm³ that give the coefficient the carriers' own sign, and leave the Fermi level within 0.5 eV of the gap. At 600 and 900 K it is still rising at one of those limits."]}, "run_times": {"this_property": ["r²SCAN+SOC single point with band energies, 3 runs (16 atoms, 45 k-points): from 14 s (bands at 13 k-points) to 54 s (bands at 157 k-points) on 16 vCPUs (AMD EPYC), summing to 92 s.", "BoltzTraP2, band interpolation and Boltzmann transport (16 atoms, 16 bands, 193 irreducible k-points): 7 s on 4 vCPUs (AMD EPYC).", "BoltzTraP2, band interpolation and search for valleys (16 atoms, 16 bands, 193 irreducible k-points): 3 s on 4 vCPUs (AMD EPYC).", "Together these used 25 vCPU-minutes."]}}